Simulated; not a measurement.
{"material": "amorphous SiO₂/largely crystalline HfO₂ with an oxide layer of 75% Be and 25% Ga", "family": "dipole layers between amorphous silica and largely crystalline hafnia", "design": {"dopant": "Ga", "codopant": "Be", "share": 75}, "added_cations_1e14_per_cm2": {"Be": 5.44, "Ga": 1.81}, "method": "Learned potentials made this structure. NEP89 quenched the two films, and PET-MAD relaxed them, and then, with every mass set to 25 u, melted the middle of the stack at 5000 K, held it at 3200 K for 4.5 ps, cooled it to 1400 K in 9 ps and then to 100 K, and relaxed it. r²SCAN at 500 eV (PAW, Γ point, dipole correction) then relaxed it for up to 12 steps, towards 0.12 eV/Å. Atoms tagged 0 stayed where the potentials put them, and those tagged 2 moved as one body. The undoped stacks' and crystalline oxides' values were calculated beforehand in the DFT code, with the same PAW files. A threshold shift is the vacuum step of a blank, which is the same stack with a layer of HfO₂, less this stack's.", "check_against_measurements": "This method missed its check: for six elements, differences between mean shifts were 0.32 V off, where 0.25 was allowed and predicting no change gives 0.44. That supports a large change's direction, and not its size. The other quantities are unchecked. No measured shift was compared for Be. No measured shift was compared for Ga.", "limits": "There is no silicon channel, gate metal or fixed charge, and the layer was put at the interface by hand. The potentials have no explicit long-range electrostatics. PET-MAD's energies favour large dipoles more than r²SCAN's do, so it probably exaggerates differences between layers. The slab's free faces can set its gap. The melt's height is fixed by an assumed volume for each oxide, which the added thickness mostly repeats.", "note": "This is one small glass. Its step scatters from glass to glass by 0.6 to 1.2 V, depending on the layer, so only the mean of many is a prediction. A state's shares are as the DFT code divides it among the atoms, and another division would give other shares.", "zero_of_the_shifts": "The blank only adds HfO₂ to HfO₂, which should shift nothing, yet its vacuum step lies 0.26 ± 0.05 V from that of the stack with no layer, for an unknown cause. So the zero of these shifts is unsure by about that much, and those from the blank were mostly more negative than the measured ones.", "threshold_shift_of_all_cells_V": {"mean": 0.144, "standard_error": 0.078, "cells": 127, "mean_from_the_stack_with_no_layer": 0.412}, "r2SCAN": {"vacuum_step_hafnia_less_silica_eV": -1.554, "slab_gap_eV": 4.416, "highest_filled_state_shares": {"O": 0.96, "Si": 0.0, "Hf": 0.04, "Be": 0.0, "Ga": 0.0}, "lowest_empty_state_shares": {"O": 0.43, "Si": 0.0, "Hf": 0.5, "Be": 0.0, "Ga": 0.07}, "threshold_shift_V": -0.006, "largest_force_left_eV_per_angstrom": 0.072, "dopants": {"Be": {"effective_coordination_number": 3.16, "oxygen_bond_angstrom": 1.583, "share_of_its_oxygens_on_Si": 0.38, "share_of_its_oxygens_on_Hf": 0.69}, "Ga": {"effective_coordination_number": 4.36, "oxygen_bond_angstrom": 1.918, "share_of_its_oxygens_on_Si": 0.33, "share_of_its_oxygens_on_Hf": 0.89}}, "Si_O_Si_bridges": 42, "oxygens_on_one_Si": 12, "O_O_bonds": 0}, "structure_from_the_learned_potentials": {"cell_angstrom": [10.5, 10.5, 28.0], "elements": "O O Si O O O O Si Si O O Si O O O Si O O Si Si Si O O Si O O O Si O O Si Si O O O O O Si Si O O O Si Si O O Si O O Si O O O O O O O O O Si O Si Si O O O O Si Si O O Si O Hf O Hf O Hf Hf O O Hf Hf O O O O Hf O O O O O O O Hf O Hf O Hf O Hf O O Hf O O Hf O O O Hf O Hf O O O O O Hf O O O Hf O O O O Hf Hf O Hf Hf Hf O O O Hf O O O O O Hf O O Be Ga Ga O O O O O Be Be O Be Be Be O", "tags": "01110100010100111001001000001100110001001010111011101010000110101111011111221112112122221122211211111212211122222222111112111212122112122221122211111111111111111", "positions_angstrom": [[2.293, 9.936, 7.339], [7.801, 0.761, 10.098], [4.34, 10.18, 11.872], [3.819, 6.09, 13.018], [10.026, 10.475, 7.544], [0.897, 5.255, 12.316], [7.614, 9.796, 6.236], [3.198, 8.731, 6.745], [0.568, 2.601, 8.812], [0.77, 10.441, 11.907], [9.346, 1.275, 5.448], [6.398, 8.526, 13.688], [1.461, 1.271, 8.82], [9.196, 4.045, 5.579], [7.706, 5.105, 13.039], [6.692, 6.474, 9.853], [5.243, 9.175, 12.743], [6.15, 9.936, 8.391], [1.002, 10.329, 8.239], [6.73, 4.384, 11.993], [3.392, 6.002, 7.621], [3.493, 7.612, 7.898], [7.454, 7.748, 12.756], [0.441, 7.893, 5.945], [5.853, 1.203, 6.43], [0.282, 7.858, 7.586], [1.754, 5.787, 7.688], [6.083, 5.442, 6.887], [6.073, 5.323, 10.821], [5.273, 0.453, 10.821], [0.398, 6.431, 8.397], [9.341, 2.633, 6.368], [5.466, 3.901, 12.904], [3.507, 3.868, 11.3], [2.081, 8.043, 5.673], [0.166, 2.857, 7.27], [4.703, 9.292, 6.263], [2.916, 4.508, 9.934], [6.062, 10.117, 6.775], [10.09, 9.16, 5.363], [3.514, 0.591, 12.994], [6.029, 2.026, 8.89], [3.939, 4.465, 12.794], [9.2, 10.286, 6.139], [0.968, 9.359, 9.558], [1.564, 3.717, 9.466], [1.554, 9.275, 11.047], [9.614, 5.577, 7.801], [9.068, 1.287, 12.226], [3.139, 0.185, 14.579], [9.782, 2.473, 9.842], [6.267, 6.156, 8.33], [2.62, 6.034, 10.428], [4.55, 5.86, 6.42], [4.996, 7.04, 17.266], [10.116, 6.56, 5.433], [7.469, 5.895, 6.113], [5.995, 3.833, 6.89], [8.076, 2.392, 7.348], [6.285, 0.577, 9.567], [3.153, 9.496, 11.029], [9.087, 5.544, 6.224], [8.56, 2.008, 10.818], [3.85, 4.76, 8.591], [1.304, 7.879, 11.838], [2.971, 3.838, 13.945], [8.26, 6.604, 10.388], [1.251, 6.374, 11.229], [6.465, 2.39, 7.373], [7.564, 3.196, 11.248], [0.242, 6.48, 9.962], [7.903, 8.002, 11.207], [6.546, 4.42, 18.77], [8.39, 0.334, 18.479], [4.752, 0.364, 20.627], [8.244, 1.625, 22.206], [5.238, 2.206, 17.857], [3.073, 2.856, 16.811], [9.62, 2.699, 16.44], [6.49, 2.776, 22.635], [4.952, 9.548, 17.064], [6.688, 8.194, 16.674], [9.99, 4.211, 21.104], [1.134, 3.343, 16.118], [4.752, 5.613, 20.622], [9.997, 0.335, 22.58], [1.241, 0.369, 20.623], [4.746, 6.873, 22.203], [3.492, 9.147, 14.919], [3.588, 1.344, 15.581], [10.0, 8.026, 22.633], [8.248, 8.341, 20.82], [4.749, 8.34, 20.815], [6.54, 10.129, 19.032], [10.497, 5.902, 14.768], [4.745, 1.626, 22.206], [10.327, 1.266, 17.682], [4.479, 5.43, 18.328], [7.924, 2.183, 17.696], [8.558, 5.42, 14.763], [1.506, 0.279, 14.404], [1.242, 1.626, 22.205], [9.488, 1.049, 15.018], [1.241, 3.093, 20.813], [1.243, 6.876, 22.2], [3.078, 9.518, 18.959], [2.755, 6.719, 18.411], [1.008, 4.127, 13.97], [6.501, 0.335, 22.578], [4.744, 3.087, 20.811], [2.994, 5.584, 22.565], [9.997, 9.463, 21.107], [8.24, 5.619, 20.623], [2.993, 4.206, 21.101], [8.242, 3.092, 20.815], [1.236, 5.616, 20.62], [0.702, 2.331, 13.135], [1.393, 9.132, 17.011], [10.395, 6.573, 17.696], [0.358, 7.533, 15.998], [7.455, 7.252, 18.258], [2.994, 8.023, 22.631], [2.376, 7.045, 15.661], [4.71, 0.423, 18.492], [2.777, 4.256, 18.86], [6.495, 5.584, 22.579], [10.103, 4.444, 18.996], [6.494, 8.025, 22.637], [3.307, 8.28, 17.207], [6.5, 9.459, 21.109], [8.252, 0.368, 20.624], [1.223, 0.045, 18.479], [8.445, 5.591, 18.383], [6.493, 4.21, 21.106], [9.967, 9.652, 19.064], [9.992, 2.777, 22.633], [2.994, 0.334, 22.574], [8.246, 6.873, 22.207], [2.993, 2.775, 22.631], [8.504, 4.493, 16.616], [8.101, 9.74, 16.881], [1.246, 8.343, 20.809], [9.991, 5.585, 22.575], [2.997, 9.459, 21.106], [7.157, 9.534, 14.672], [5.611, 7.52, 14.737], [9.667, 2.025, 13.61], [3.756, 7.269, 14.386], [1.237, 5.555, 18.712], [2.723, 1.425, 18.197], [9.956, 9.099, 15.081], [9.443, 3.452, 14.438], [4.249, 4.422, 16.682], [8.148, 7.083, 15.71], [1.37, 0.974, 12.956], [8.535, 9.881, 15.355], [6.439, 8.047, 10.356], [9.665, 10.359, 11.814], [0.133, 10.457, 14.981], [6.568, 2.963, 18.02], [9.001, 9.141, 11.262]]}, "structure_after_r2SCAN": {"cell_angstrom": [10.5, 10.5, 28.0], "elements": "O O Si O O O O Si Si O O Si O O O Si O O Si Si Si O O Si O O O Si O O Si Si O O O O O Si Si O O O Si Si O O Si O O Si O O O O O O O O O Si O Si Si O O O O Si Si O O Si O Hf O Hf O Hf Hf O O Hf Hf O O O O Hf O O O O O O O Hf O Hf O Hf O Hf O O Hf O O Hf O O O Hf O Hf O O O O O Hf O O O Hf O O O O Hf Hf O Hf Hf Hf O O O Hf O O O O O Hf O O Be Ga Ga O O O O O Be Be O Be Be Be O", "tags": "01110100010100111001001000001100110001001010111011101010000110101111011111221112112122221122211211111212211122222222111112111212122112122221122211111111111111111", "positions_angstrom": [[2.293, 9.936, 7.339], [7.826, 0.702, 10.062], [4.403, 10.066, 11.796], [3.956, 5.951, 12.874], [10.026, 10.475, 7.544], [0.981, 5.138, 12.268], [7.614, 9.796, 6.236], [3.198, 8.731, 6.745], [0.568, 2.601, 8.812], [0.882, 10.341, 11.896], [9.346, 1.275, 5.448], [6.508, 8.421, 13.582], [1.461, 1.271, 8.82], [9.196, 4.045, 5.579], [7.807, 5.009, 12.954], [6.74, 6.448, 9.832], [5.345, 9.095, 12.662], [6.15, 9.936, 8.391], [1.002, 10.329, 8.239], [6.808, 4.306, 11.925], [3.392, 6.002, 7.621], [3.493, 7.612, 7.898], [7.574, 7.661, 12.655], [0.441, 7.893, 5.945], [5.853, 1.203, 6.43], [0.282, 7.858, 7.586], [1.754, 5.787, 7.688], [6.083, 5.442, 6.887], [6.149, 5.278, 10.79], [5.292, 0.432, 10.794], [0.398, 6.431, 8.397], [9.341, 2.633, 6.368], [5.566, 3.764, 12.82], [3.576, 3.757, 11.22], [2.081, 8.043, 5.673], [0.166, 2.857, 7.27], [4.703, 9.292, 6.263], [2.935, 4.461, 9.916], [6.062, 10.117, 6.775], [10.09, 9.16, 5.363], [3.538, 0.458, 12.904], [6.029, 2.026, 8.89], [4.049, 4.329, 12.702], [9.2, 10.286, 6.139], [1.012, 9.331, 9.539], [1.561, 3.714, 9.46], [1.628, 9.176, 11.011], [9.614, 5.577, 7.801], [9.169, 1.202, 12.157], [3.268, 0.001, 14.502], [9.791, 2.449, 9.815], [6.267, 6.156, 8.33], [2.676, 5.984, 10.426], [4.55, 5.86, 6.42], [5.168, 6.776, 17.1], [10.116, 6.56, 5.433], [7.469, 5.895, 6.113], [5.995, 3.833, 6.89], [8.076, 2.392, 7.348], [6.302, 0.576, 9.548], [3.236, 9.345, 10.957], [9.087, 5.544, 6.224], [8.603, 1.931, 10.784], [3.85, 4.76, 8.591], [1.364, 7.797, 11.831], [3.113, 3.705, 13.871], [8.327, 6.565, 10.289], [1.304, 6.295, 11.219], [6.465, 2.39, 7.373], [7.607, 3.112, 11.182], [0.287, 6.441, 9.966], [8.008, 7.963, 11.116], [6.747, 4.114, 18.607], [8.611, 0.057, 18.298], [4.975, 0.006, 20.414], [8.467, 1.268, 21.993], [5.476, 1.907, 17.719], [3.275, 2.642, 16.714], [9.807, 2.502, 16.35], [6.713, 2.419, 22.422], [5.107, 9.278, 16.851], [6.85, 7.979, 16.571], [10.213, 3.854, 20.891], [1.321, 3.168, 16.029], [4.974, 5.256, 20.409], [10.22, -0.022, 22.368], [1.463, 0.012, 20.41], [4.969, 6.516, 21.991], [3.587, 8.948, 14.766], [3.812, 1.124, 15.486], [10.222, 7.669, 22.42], [8.47, 7.984, 20.607], [4.972, 7.983, 20.602], [6.753, 9.757, 18.804], [10.622, 5.699, 14.69], [4.968, 1.268, 21.994], [10.531, 0.993, 17.504], [4.723, 5.148, 18.145], [8.142, 1.925, 17.565], [8.688, 5.218, 14.671], [1.647, 0.166, 14.391], [1.464, 1.269, 21.992], [9.635, 0.871, 14.898], [1.464, 2.736, 20.601], [1.466, 6.519, 21.987], [3.279, 9.201, 18.763], [2.933, 6.389, 18.21], [1.155, 3.97, 13.903], [6.723, -0.022, 22.365], [4.966, 2.73, 20.599], [3.216, 5.226, 22.353], [10.22, 9.106, 20.894], [8.462, 5.262, 20.41], [3.215, 3.849, 20.888], [8.464, 2.735, 20.603], [1.458, 5.259, 20.407], [0.865, 2.188, 13.056], [1.562, 8.864, 16.844], [10.551, 6.337, 17.574], [0.464, 7.342, 15.859], [7.581, 6.952, 18.122], [3.217, 7.666, 22.419], [2.499, 6.81, 15.486], [4.915, 0.128, 18.295], [3.028, 3.925, 18.647], [6.717, 5.226, 22.366], [10.33, 4.094, 18.747], [6.717, 7.668, 22.424], [3.47, 7.983, 17.032], [6.722, 9.102, 20.896], [8.475, 0.011, 20.412], [1.428, -0.224, 18.29], [8.647, 5.346, 18.232], [6.715, 3.853, 20.893], [10.182, 9.353, 18.86], [10.214, 2.42, 22.42], [3.217, -0.023, 22.361], [8.468, 6.516, 21.995], [3.216, 2.418, 22.418], [8.614, 4.265, 16.494], [8.32, 9.471, 16.716], [1.469, 7.986, 20.597], [10.213, 5.228, 22.363], [3.22, 9.102, 20.894], [7.284, 9.423, 14.551], [5.743, 7.384, 14.607], [9.826, 1.877, 13.53], [3.884, 7.121, 14.224], [1.424, 5.248, 18.492], [2.946, 1.132, 18.045], [10.11, 8.914, 14.899], [9.591, 3.278, 14.35], [4.537, 4.132, 16.512], [8.338, 6.904, 15.594], [1.576, 0.85, 12.91], [8.687, 9.679, 15.188], [6.514, 8.022, 10.319], [9.788, 10.288, 11.753], [0.268, 10.283, 14.874], [6.784, 2.689, 17.844], [9.108, 9.094, 11.167]]}, "run_times": ["melt and quench of 2 cells with the learned potential PET-MAD, 64 runs (161 atoms): 1,880 to 5,848 s each on 4 vCPUs (AMD EPYC, Intel Xeon).", "r²SCAN relaxation, 127 runs (161 atoms): 128 to 845 s each on 16 vCPUs (AMD EPYC, Intel Xeon).", "HSE06 single point, 4 runs (161 atoms): 317 to 617 s each on 16 vCPUs (AMD EPYC)."]}